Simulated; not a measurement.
{"formula": "TlErCr2O8", "space_group": "P-3m1", "property": "effective masses", "method": {"name": "r²SCAN without spin–orbit coupling or phonons, as the bare bands' conductivity masses, averaged over each edge's carriers at 300 K", "program": "Our DFT code and BoltzTraP2 26.3.1"}, "notes": ["A carrier's mass is the harmonic mean over directions.", "The distance to the next band is the least at one k-point, among the states within 0.1 eV of the edge.", "Real 4f levels, which are left out, can lie within the gap, and then take the place of a band edge.", "The remaining notes are on the crystal's structure and ground state.", "Er is calculated as trivalent, with its 4f electrons held in the core, so their moment and levels are left out. Its PAW file is pslibrary's, regenerated with an added f projector that was set by agreement with VASP.", "The gap in r²SCAN is usually too narrow, but the 4f levels that are left out, above all Pr's and Tb's, can really lie inside a wide gap, and make the real one narrower still.", "The ground state's values with spin–orbit coupling are our DFT code's without it, plus the changes that VASP finds in r²SCAN, since our DFT code can't add it with our PAW files that hold 4f electrons in the core."], "caution": "Some of these results are doubtful; see the notes after them.", "values": {"electron_mass_mₑ": 2.1, "electron_masses_by_direction_mₑ": {"in the ab plane": 1.5, "along c": 14}, "electron_density_of_states_mass_mₑ": 4.7, "effective_density_of_conduction_states_at_300_K_per_cm3": 2.5e+20, "conduction_bottom_at": "A", "distance_to_the_next_conduction_band_eV": 0.0, "hole_mass_mₑ": 3.4, "hole_masses_by_direction_mₑ": {"in the ab plane": 3.3, "along c": 3.7}, "hole_density_of_states_mass_mₑ": 7.8, "effective_density_of_valence_states_at_300_K_per_cm3": 5.4e+20, "valence_top_at": "Γ", "distance_to_the_next_valence_band_eV": 0.03}, "structure": {"cell": {"a": 5.701, "c": 7.558}, "sites": [["Tl", "1a", 0, 0, 0], ["Er", "1b", 0, 0, 0.5], ["Cr", "2d", "1/3", "2/3", 0.2467], ["O", "2d", "1/3", "2/3", 0.0358], ["O", "6i", 0.175, 0.825, 0.3182]], "relaxed_in": "r²SCAN", "starting_structure": "a calculated one from the Alexandria database"}, "ground_state": {"method": "r²SCAN", "program": "our DFT code", "energy_above_hull_meV_per_atom": 0, "magnetic_order_without_4f_moments": "none"}, "notes_on_the_results": {"notes": ["Two bands meet at the conduction bottom, to within 5 meV.", "The valence band comes within 0.02 eV of its top at A too.", "HSE06 puts the valence top at H, so the holes' masses may differ from these."], "on_the_method": {"known_error": "We have no test on bands as narrow as its holes', whose masses depend strongly on the functional, and whose real carriers often hop as small polarons."}}, "run_times": {"this_property": ["Our DFT code, r²SCAN single point with band energies, 2 runs (12 atoms, 48 k-points): 10 s (bands at 1 k-point) and 13 s (bands at 38 k-points) on 4 vCPUs (Intel Xeon).", "Our DFT code, r²SCAN single point with band energies, 4 runs (12 atoms, 48 k-points): from 6 s to 19 s (both of those: bands at 320 k-points) on 16 vCPUs, summing to 42 s.", "BoltzTraP2, band interpolation and Boltzmann transport (12 atoms, 11 bands, 497 irreducible k-points): 7 s on 4 vCPUs (AMD EPYC).", "Together these used 13 vCPU-minutes."]}}